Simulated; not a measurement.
{"formula": "CoTe2O5", "space_group": "Pnma", "property": "orbital make-up of the electronic states", "method": {"name": "r²SCAN+U (U = 2.3 eV on Co), with Löwdin's projections of the states", "program": "our DFT code", "known_error": "In our tests on eleven compounds of Cr to Ni, VASP's U, which acts on other orbitals than our DFT code's, gave the d states 1 to 9 points more of the valence edge, in one made the lowest empty state another band's, and moved the d states' centre up by up to 0.4 eV and the anion's p down by up to 0.6 in the five where those were compared, while another choice of orbitals often changes a share by 10 to 60% of itself."}, "notes": ["Our DFT code projects the states on free atoms' orbitals, made orthogonal by Löwdin's method, and our own script averages over energy, so counts and shares are approximate.", "A shell's centre is the mean energy of the middle 80% of its filled states, over all its element's atoms, and its marks are the means around their 10% and 90% points. Its count includes its share of the bonds, so a formally empty shell has one too.", "What a shell has below the lowest energy that is counted, as in the 2s bands of N, O and F, is left out, so its count can be short.", "Energies are from the valence-band top, and states are counted down to −12 eV, or −17 for Te 5s. A shell may have gaps between its marks, so its centre is a mean and needn't be a level. Weight in a distant band can pull a mark far out, and the centre too.", "The U lowers the filled states of the shell that it acts on and raises the empty ones, so these figures depend on its size.", "The shares of the highest filled and the lowest empty state are means over any states that are degenerate with them. Those within 0.3 eV can differ, since a flatter band nearby can outweigh that state.", "The rest of the states lies in shells that aren't named, such as most elements' outer s, or in no orbital, as between the atoms. Most metals' empty p shells aren't projected on, so their neighbours' counts and shares take in part of that weight.", "These states are calculated without spin–orbit coupling, which would split Te 5p.", "The remaining notes are on the crystal's structure and ground state.", "In our tests on oxides, the gap in r²SCAN with a U missed measured ones by 0.5 eV on average, and was about as often too wide as too narrow.", "r²SCAN+U can choose the wrong magnetic order, or give one to a crystal that really has none."], "caution": "The crystal's structure or ground state is in some doubt; see the notes after the results.", "values": {"filled_shells": {"Co 3d": {"electrons_per_atom": 7.2, "centre_eV": -2.44, "lower_mark_eV": -5.2, "upper_mark_eV": -0.3}, "Te 5s": {"electrons_per_atom": 1.4, "centre_eV": -8.43, "lower_mark_eV": -11.5, "upper_mark_eV": -1.3}, "Te 5p": {"electrons_per_atom": 1.9, "centre_eV": -4.67, "lower_mark_eV": -7.0, "upper_mark_eV": -1.2}, "O 2p": {"electrons_per_atom": 5.1, "centre_eV": -3.3, "lower_mark_eV": -6.8, "upper_mark_eV": -1.1}}, "shares_within_0.3_eV_of_the_valence_band_top_percent": {"Co 3d": 54, "O 2p": 35, "Te 5p": 5, "Te 5s": 4, "the rest": 2}, "shares_within_0.3_eV_of_the_conduction_band_bottom_percent": {"Te 5p": 59, "O 2p": 15, "Co 3d": 8, "the rest": 17}, "shares_of_the_highest_filled_state_percent": {"O 2p": 50, "Co 3d": 33, "Te 5p": 8, "Te 5s": 7, "the rest": 2}, "shares_of_the_lowest_empty_state_percent": {"Te 5p": 62, "O 2p": 14, "Co 3d": 6, "the rest": 17}}, "structure": {"cell": {"a": 8.949, "b": 12.222, "c": 8.626}, "sites": [["Co", "8d", 0.012, 0.1206, 0.0172], ["Te", "4c", 0.1034, 0.25, 0.7024], ["Te", "4c", 0.3282, 0.25, 0.1833], ["Te", "8d", 0.1496, 0.5131, 0.3394], ["O", "4c", 0.1179, 0.25, 0.1605], ["O", "4c", 0.4723, 0.25, 0.6261], ["O", "8d", 0.0142, 0.6325, 0.3985], ["O", "8d", 0.1197, 0.5113, 0.1234], ["O", "8d", 0.16, 0.6308, 0.8224], ["O", "8d", 0.1865, 0.1081, 0.8513]], "relaxed_in": "r²SCAN+U (U = 2.3 eV on Co)", "starting_structure": "a calculated one from the Materials Project"}, "ground_state": {"method": "r²SCAN+U", "program": "our DFT code", "energy_above_hull_meV_per_atom": 14, "magnetic_order": "antiferromagnetic"}, "notes_on_the_results": {"notes": ["The remaining notes are on the crystal's structure and ground state.", "The electrons with a U may settle in several states, and this is the lowest that a search found in this cell."]}, "run_times": {"this_property": ["Our DFT code, r²SCAN+U single point with density of states (64 atoms, 3×3×3 k-mesh, 245-point k-mesh for the density of states, spin-polarised): 13 min on 16 vCPUs (Intel Xeon)."]}}